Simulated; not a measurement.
{"formula": "MnRu3", "space_group": "Imm2", "property": "Bader charges", "method": {"name": "r²SCAN, with Bader's analysis of the density", "program": "our DFT code", "known_error": "In our tests on over 100 crystals, our DFT code's and VASP's mean charges of an element differed by 0.01 e in the median, and by about 0.3 e at most, in perchlorates, where our DFT code's match a calculation with all the electrons."}, "notes": ["A Bader charge is not an oxidation state: in a salt it's usually smaller, and in an alloy it also counts how the atoms share the space.", "Our own script averages the atoms' charges, and gives any maximum of the density on a bond between two like atoms of a non-metal or metalloid to those atoms.", "Electrons between the atoms, as in an electride, count as an atom's unless the density has a maximum there.", "The remaining notes are on the crystal's structure and ground state.", "r²SCAN can give a metal moments that are too large, or that the real one lacks, and can choose the wrong order."], "caution": "The crystal's structure or ground state is in some doubt; see the notes after the results.", "values": {"mean_charges_e": {"Mn": 0.66, "Ru": -0.22}, "mean_basin_volumes_Å3": {"Mn": 10.2, "Ru": 14.5}}, "structure": {"cell": {"a": 2.707, "b": 8.554, "c": 4.631}, "sites": [["Mn", "2a", 0, 0, 0], ["Ru", "2b", 0, 0.5, -0.0028], ["Ru", "4d", 0, 0.2484, 0.6638]], "relaxed_in": "r²SCAN", "starting_structure": "a calculated one from the Alexandria database"}, "ground_state": {"method": "r²SCAN", "program": "our DFT code", "energy_above_hull_meV_per_atom": 36, "magnetic_order": "antiferromagnetic"}, "notes_on_the_results": {"notes": ["The remaining notes are on the crystal's structure and ground state.", "In its magnetic order, a distortion shifts atoms by up to 0.02 Å, which is averaged out in the structure that is given."]}, "run_times": {"this_property": ["Our DFT code, r²SCAN single point with Bader charges (8 atoms, 900 k-points, spin-polarised): 96 s on 16 vCPUs (Intel Xeon)."]}}